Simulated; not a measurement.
{"formula": "NaLi2NpS4", "space_group": "I-4m2", "property": "magnetic ground state among collinear orders", "method": {"name": "r²SCAN", "program": "dft", "known_error": "On compounds of Ce, Yb and the actinides in our tests, it told rightly whether a magnet has a net moment or is an antiferromagnet in 29 of 41, and gave moments to 30 of 43 that have no magnetic order."}, "notes": ["The moments are spins alone, and a site's is that within a sphere whose radius is about 0.4 of its atom's shortest bond.", "A label such as S1 counts that element's sites, in the structure's order.", "The values with spin–orbit coupling rest on a further run, with no atom moved and the spins started along c. All the others leave it out. A small change in an actinide's spin doesn't show that the coupling matters little.", "A partly filled 5f shell has several states in r²SCAN, and a calculation can end in one that is up to 0.1 eV per atom above the lowest, with another gap and another ranking of the magnetic orders.", "The moments on neptunium are the spins alone, without the orbital moment, which opposes the spin and is usually as large or larger. The real moments on neptunium, and their order, may be quite different, or they may vanish.", "r²SCAN puts the filled 5f levels of neptunium too high and the empty ones too low, so the real gap may be much wider than r²SCAN's.", "With spin–orbit coupling a gap in r²SCAN is usually too narrow, so it needn't be nearer the real one than the gap without."], "caution": "Some of these results are doubtful; see the notes after them.", "structure": {"cell": {"a": 5.427, "c": 10.816}, "sites": [["Na", "2a", 0, 0, 0], ["Li", "2b", 0, 0, 0.5], ["Li", "2c", 0, 0.5, 0.25], ["Np", "2d", 0, 0.5, 0.75], ["S", "4e", 0, 0, 0.2591], ["S", "4f", 0, 0.5, 0.5207]], "relaxed_in": "r²SCAN", "starting_structure": "a calculated one from the Alexandria database"}, "values": {"magnetic_order": "antiferromagnetic", "kind_of_order_is_decided_in_this_method": false, "net_moment_μB_per_formula_unit": 0.0, "site_moments_μB": {"Np": [2.3, -2.3], "S1": [0.04, -0.04, 0.0], "S2": [0.16, -0.16]}, "with_spin_orbit": {"sizes_of_spin_moments_μB": {"Np": 2.14, "S": {"from": 0.0, "to": 0.14}}}, "without_it_on_the_same_k_points": {"sizes_of_spin_moments_μB": {"Np": 2.3, "S": {"from": 0.0, "to": 0.16}}}, "list_of_orders_from_another_structure_or_filling": [{"order": "the ground state's order (spins opposed in half of the Np–Np pairs at 5.40 Å and half at 6.65 Å)", "energy_meV_per_magnetic_atom": -318}, {"order": "spins opposed in all of the Np–Np pairs at 5.40 Å and half at 6.65 Å", "energy_meV_per_magnetic_atom": -9.5}, {"order": "parallel spins", "energy_meV_per_magnetic_atom": 0}, {"order": "spins opposed in none of the Np–Np pairs at 5.40 Å and all at 6.65 Å", "energy_meV_per_magnetic_atom": 1.1}]}, "ground_state": {"method": "r²SCAN", "program": "dft", "energy_above_hull_meV_per_atom": 91}, "notes_on_the_results": {"notes": ["By their coarse meshes of k-points, the list's energies can be several meV off.", "The magnetic order is undecided, since the states that were compared may fill their orbitals differently. The values are for the one that ends lowest. Spins are opposed in half of the Np–Np pairs at 5.43 Å and in half at 6.63 Å. The spins form alternating (101) layers, 4.9 Å apart. The pairs that S bridges at over 140° are Np–S–Np at 5.43 Å (176°), half opposed.", "This is the lowest state found from seven collinear starts. The list's distances and energies, per Np, are from rougher runs with fewer k-points, on the structure to which parallel spins first relaxed. With the two compared states relaxed and with the full k-points, this state lies 92 meV per Np below parallel spins. The list leaves out the state without moments, which lies at +908. In the list, the states at 0 and +1.1 are metals.", "The starting structure's symmetry leaves electrons in a partly filled degenerate level, which this order's lower symmetry splits. Parallel spins weren't found with it split alike, so the difference between the two isn't a coupling of spins alone.", "Spin–orbit coupling, which the search of orders leaves out, splits an f shell's levels by itself, so the real crystal may gain nothing by distorting.", "In its magnetic order, a distortion strains the crystal by up to 0.4%, which is averaged out in the structure that is given.", "The list is from before parallel spins gained 233 meV per Np, so its differences hold much of that gain, and aren't couplings of the spins.", "A run with spin–orbit coupling can settle in several states, so it was started both afresh and from the saved density of a run without the coupling. The start from the density gives the values with the coupling, since it ended 80 meV per Np atom below the fresh start, which had a gap of 0.31 eV. These starts can't rule out a still lower state. Each run that read the density was on the DFT code, and its time includes a repeat of the run that saved it."]}}